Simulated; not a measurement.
{"formula": "Sc2NiPd5", "space_group": "Pbam", "property": "electric field gradients and quadrupole couplings", "method": {"name": "r²SCAN", "program": "our DFT code", "known_error": "In our tests on 74 crystals, none a known magnet or with a U, 83 quadrupole couplings lay typically 10% from the measured ones, but small ones can be far off, and in four salts with nearly degenerate d orbitals Fe's Mössbauer splittings were mostly 1.6 to 3 times too large."}, "notes": ["The gradients are for atoms at rest. Vzz is the tensor's principal value of largest size. A coupling is the size of eQVzz/h, for the isotope's tabulated quadrupole moment Q (Stone, IAEA, INDC(NDS)-0833, 2021). A site's number counts its element's sites in the structure's order.", "The gradient at Ni is less sure than the known error says. In our repeats of gradients over 0.3 × 10²¹ V/m² that passed our other checks, our DFT code's and VASP's sizes differed by over a quarter at 17 of 48 sites of Ni and 12 of 44 of Ir, against 4% of all others.", "The gradients are those of the magnetic state, whose order, uneven filling of the orbitals or slight distortion can give a site a gradient or an asymmetry that the structure's symmetry forbids. Where it makes a site's atoms differ, the largest is given. An NQR line leaves out the hyperfine field of that order, which would split it.", "The remaining notes are on the crystal's structure and ground state.", "r²SCAN can give a metal moments that are too large, or that the real one lacks, and can choose the wrong order."], "caution": "Some of these results are doubtful; see the notes after them.", "structure": {"cell": {"a": 5.556, "b": 11.093, "c": 3.945}, "sites": [["Sc", "4g", 0.2369, 0.3734, 0], ["Ni", "2b", 0, 0, 0.5], ["Pd", "2d", 0, 0.5, 0.5], ["Pd", "4g", 0.2285, 0.1177, 0], ["Pd", "4h", 0.0201, 0.7538, 0.5]], "relaxed_in": "r²SCAN", "starting_structure": "a calculated one from the Alexandria database"}, "values": {"sites": {"Sc": {"Vzz_1e21_V_per_m2": -0.16, "asymmetry": 0.13, "Vzz_axis": "at 52° to its shortest bond (to Pd)", "isotope": "45Sc", "quadrupole_coupling_size_MHz": 0.831, "highest_NQR_line_MHz": 0.178}, "Ni": {"Vzz_1e21_V_per_m2": -4.66, "asymmetry": 0.39, "isotope": "61Ni", "quadrupole_coupling_size_MHz": 18.3, "highest_NQR_line_MHz": 9.36}, "Pd1": {"Vzz_1e21_V_per_m2": -8.99, "asymmetry": 0.22, "isotope": "105Pd", "quadrupole_coupling_size_MHz": 144, "highest_NQR_line_MHz": 42.7}, "Pd2": {"Vzz_1e21_V_per_m2": -7.95, "asymmetry": 0.29, "isotope": "105Pd", "quadrupole_coupling_size_MHz": 127, "highest_NQR_line_MHz": 37.5}, "Pd3": {"Vzz_1e21_V_per_m2": -8.82, "asymmetry": 0.14, "isotope": "105Pd", "quadrupole_coupling_size_MHz": 141, "highest_NQR_line_MHz": 42.1}}}, "ground_state": {"method": "r²SCAN", "program": "our DFT code", "energy_above_hull_meV_per_atom": 14, "magnetic_order": "ferromagnetic"}, "notes_on_the_results": {"notes": ["At Sc, a coarser mesh of k-points changes the gradient by 10%.", "Among the atoms of Sc, Vzz lies along 2 different directions.", "The gradient at Pd1, Pd2 and Pd3 is what is left of large parts that cancel. In our repeats of gradients over 0.3 × 10²¹ V/m² that passed our other checks, our DFT code's and VASP's sizes differed by over a quarter at 3 of 36 sites of Pd and 12 of 55 of Pt.", "At Ni, Pd1, Pd2 and Pd3, a coarser mesh of k-points may change the gradient by up to a quarter, or by 0.04 × 10²¹ V/m² where it is small."]}, "run_times": {"this_property": ["Our DFT code, r²SCAN single point with electric field gradients, 2 runs (16 atoms, spin-polarised): 79 s (378 k-points) and 97 s (704 k-points) on 16 vCPUs (AMD EPYC)."]}}